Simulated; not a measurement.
{"formula": "TmNi4Cd", "space_group": "F-43m", "property": "surface energy and work function", "of": {"face": "(1 0 0)", "termination": "half a plane of Tm, with 2 Ni at 0.86 Å beneath it as cut"}, "method": {"name": "r²SCAN on a slab", "program": "our DFT code", "known_error": "In our r²SCAN tests, work functions were 0.2 eV too low on average and up to 0.7 (37 faces of 16 crystals), and five elements' mean surface energies within 21% of measurement; compounds' are untested."}, "notes": ["The slab has no spin, so any moment that Ni would take up at the face is left out.", "The surface stress is rough: in our test on one face of a metal, it went from 0.8 to 1.9 N/m with the mesh and the thickness.", "The cut leaves half of one plane on each side, and a face that ends in a whole plane can have very different values.", "The cut breaks 25.1 Tm–Ni (2.87 Å), 16.7 Ni–Cd (2.86 Å), 16.7 Ni–Ni (2.43 Å) and 8.4 Tm–Cd (2.99 Å) bonds per nm², for the two new faces together.", "The slab is bare and stoichiometric. A learned potential (PET-OMat) chose its cut and starting positions, from which r²SCAN relaxed it. A reconstruction may have been missed, and no other thickness was tried.", "The remaining notes are on the crystal's structure and ground state.", "Tm is calculated as trivalent, with its 4f electrons held in the core, so their moment and levels are left out. Its PAW file is pslibrary's, regenerated with an added f projector that was set by agreement with VASP."], "caution": "The crystal's structure or ground state is in some doubt; see the notes after the results.", "values": {"surface_energy_J_per_m2": 1.98, "work_function_eV": 3.35, "tensile_surface_stress_averaged_over_directions_N_per_m": 1.6, "outer_atoms_move_out_from_slab_middle_A": {"Tm": -0.26}}, "structure": {"cell": {"a": 6.914}, "sites": [["Tm", "4a", 0, 0, 0], ["Ni", "16e", 0.6241, 0.6241, 0.6241], ["Cd", "4c", 0.25, 0.25, 0.25]], "relaxed_in": "r²SCAN", "starting_structure": "a calculated one from the Materials Project", "slab": {"atoms": 36, "thickness_A": 10.4, "surface_cell": {"a": 6.91, "b": 6.91, "gamma": 90.0}}}, "ground_state": {"method": "r²SCAN", "program": "our DFT code", "energy_above_hull_meV_per_atom": 0, "magnetic_order_without_4f_moments": "none", "kind_of_order_is_decided_in_this_method": false}, "notes_on_the_results": {"notes": ["Another cut of this face gives 2.05 J/m², as the mean of its two sides.", "Another cut of this face gives 1.98 J/m².", "The remaining notes are on the crystal's structure and ground state.", "A rougher run with a net moment of 1 μB held in the primitive cell lay 6.0 meV per atom lower, so a state with moments probably lies lower."]}, "run_times": {"this_property": ["The learned potential PET-OMat, first guess at the structure, which DFT may not use (6 atoms): 11 s on 4 vCPUs (AMD EPYC).", "The learned potential PET-OMat, screening and relaxations of candidate slabs, 3 runs (at most 96 atoms): from 35 s (1 face) to 2.9 min (7 faces) on 16 vCPUs (AMD EPYC), summing to 4.2 min.", "Our DFT code, r²SCAN relaxation in a fixed cell, 7 runs (cell with vacuum, 4 steps): from 17 s (18 atoms, 64 k-points) to 1.9 min (36 atoms, 40 k-points) on 16 vCPUs (AMD EPYC), summing to 7.0 min.", "Our DFT code, r²SCAN single point, 9 runs: from 23 s (18 atoms, 144 k-points, cell with vacuum) to 2.1 min (36 atoms, 84 k-points, cell with vacuum) on 16 vCPUs (AMD EPYC), summing to 11 min.", "Our DFT code, r²SCAN single point, 3 runs (6 atoms): from 96 s (2,448 k-points) to 2.0 min (2,592 k-points) on 4 vCPUs (AMD EPYC), summing to 5.4 min.", "Together these used 6.3 vCPU-hours.", "These runs were for 7 cuts of its faces together."]}}